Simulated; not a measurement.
{"formula": "CsCeCoS3", "space_group": "Cmcm", "property": "magnetocrystalline anisotropy and orbital moments", "method": {"name": "r²SCAN with spin–orbit coupling, by second variation with a local stand-in for r²SCAN's exchange–correlation kernel in the spins' response", "program": "dft", "known_error": "Our tests hardly cover such a crystal, and so don't give its error."}, "notes": ["None of the figures below is given as a value, since its Ce has a 4f moment, which semilocal functionals spread into a band, so that in our tests on CeRh₃B₂ and CePd₂Al₃, of three such metals, PBE's easy direction was wrong.", "The finest k-mesh has 864 points, with 179 empty bands and a smearing of 0.1 eV.", "In the calculated order, spins are opposed in all of the Ce–Co pairs at 3.38 Å and in none of the Ce–Ce pairs at 4.04 Å. The real crystal's pattern can be another.", "An element's sites are numbered as they come in the structure.", "The remaining notes are on the crystal's structure and ground state.", "r²SCAN leaves the 4f electron of trivalent Ce at the Fermi level, which can make an insulator a metal. A partly filled 4f shell has several states in r²SCAN, and a calculation can end in one that is up to 0.1 eV per atom above the lowest.", "Without a U, r²SCAN+rVV10 can turn an insulating sulfide or selenide with moments into a metal, as r²SCAN did GaV₄S₈ in our tests, though most such metals had no gap in HSE06 either.", "r²SCAN+rVV10 can give a metal moments that are too large, or that the real one lacks, and can choose the wrong order."], "structure": {"cell": {"a": 4.037, "b": 15.207, "c": 10.627}, "sites": [["Cs", "4c", 0, 0.2641, 0.25], ["Ce", "4a", 0, 0, 0], ["Co", "4c", 0, 0.5372, 0.25], ["S", "4c", 0, 0.9505, 0.25], ["S", "8f", 0, 0.3833, 0.5684]], "relaxed_in": "r²SCAN+rVV10", "starting_structure": "a calculated one from the Alexandria database"}, "values": {"anisotropy_constant_MJ_per_m3": null}, "ground_state": {"method": "r²SCAN+rVV10", "program": "dft", "energy_above_hull_meV_per_atom": 0, "magnetic_order": "ferrimagnetic"}, "notes_on_the_results": {"notes": ["Spin–orbit coupling is added to the collinear state by second variation. In r²SCAN the spin moments within atomic spheres are Ce −0.63, Co 2.19, S1 0.09, S2 0.07 μB. The net spin moment gives μ₀M = 0.14 T. The magnetic atoms are taken to be those of Ce and Co.", "The easiest direction comes out as a. Spins along b cost 0.255 meV per magnetic atom more, and along c, the hardest, 0.531. The barrier between the first two is K = 0.50 MJ/m³, to within about 0.07 from the k-points and their smearing.", "Orbital moments within atomic spheres, in second variation, with the spins along a and then along b, and positive where parallel to the atom's spin: Ce −0.151 and −0.201; Co 0.098 and 0.099 μB."]}, "run_times": {"this_property": ["r²SCAN single point with force-theorem magnetic anisotropy, 2 runs (12 atoms, 108 k-points, spin-polarised): 2.4 min and 4.4 min (864-point k-mesh for the non-self-consistent bands) on 16 vCPUs (Intel Xeon).", "pymatgen, Ewald sums of magnetic dipoles: 1 s on 4 vCPUs (AMD EPYC).", "Together these used 1.8 vCPU-hours."]}}